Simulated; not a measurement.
{"formula": "In2O3", "crystal": "In2O3", "space_group": "Ia-3", "property": "how much a point defect lowers the lattice thermal conductivity", "of": {"defect": "Fe between the atoms", "charge": 3, "unpaired_electrons": 5, "masses_amu": {"Fe": 55.8}, "1e20_per_cm3_as_percent_of_the_atoms": 0.13}, "series": ["Defects between the atoms in In2O3, at a charge of +3, as scatterers of heat", "Fe between the atoms in In2O3, at each charge, as a scatterer of heat", "Fe between the atoms in different crystals, at a charge of +3, as a scatterer of heat"], "method": {"programs": "VASP 6.6.1 for the forces, phono3py 4.13 for three-phonon scattering and the Boltzmann equation, FourPhonon 1.3 for four-phonon scattering, and our own scripts for the sum over the three lowest branches, isotope scattering (by Tamura's formula), relaxations, force constants and T-matrix", "steps": ["The defect's spin and starting structure were taken from a separate search of ours in VASP, among several structures. By that search's energies in r²SCAN, set against HSE06's band edges, this is its stable charge for Fermi levels from 0.3 to 1.52 eV above the valence-band top, in a gap of 2.61 eV.", "It was relaxed in r²SCAN in supercells of 80 and 160 sites, and from r²SCAN's structure in HSE06 and in PBEsol in 80, each at that method's own lattice constants, in a uniform background charge, with its spin held. Its distances and stretching constants are given for the large supercell in r²SCAN, and for the small one in the other two. ", "In each of those, force constants were calculated for the guest and its first neighbours, and for any far-moved or spin-bearing atoms and their neighbours, by moves of ±0.02 Å, with symmetry used for equivalent atoms. HSE06 and PBEsol take the change from the small supercell to the large one from r²SCAN. Further out, to about 9 Å, the change in the force constants comes from the defect's strain and the pure crystal's third-order constants.", "Each phonon's rate of scattering is the T-matrix's, which holds to all orders for one defect in an endless crystal (after Mingo and others, 2010). It's averaged over the defect's orientations, multiplied by the concentration, and added to the phonon's other rates. A rate that is given for a frequency is a weighted mean over the phonons within about 12% of it, each scaled to it as the fourth power (or within about 20% and as the square, for the pure crystal's). So near a sharp resonance it can be far from the rate at that very frequency. Mass and bonds interfere, so their separate parts don't add up to the whole. A resonance here is a frequency at which one scattering channel's phase shift rises through an odd multiple of π/2, where that channel scatters as strongly as it can. It may be sharp or very broad, and is counted only if the shift goes on by at least 0.1π before it falls back. The shifts are found with the crystal's spectrum smoothed over about 0.2% of its highest frequency, so a resonance that needs a sharper feature of that spectrum, such as a flat band's edge, isn't counted. In 200 tests on coarser grids of frequencies and wavevectors, 96% gave the same result within 3%. In the others the lowest resonance moved by up to 60%, or was found on only one grid.", "The pure crystal was relaxed in each method, at 0 K and with no thermal expansion. HSE06's was relaxed in r²SCAN with the hybrid's change in the forces and stress added, as found in a supercell of 80 atoms.", "Its harmonic force constants come from moving each atom by ±0.02 Å, in r²SCAN in a supercell of 160 atoms. HSE06's and PBEsol's are those, plus the method's own difference from r²SCAN in 80 atoms. Each supercell has one k-point, away from Γ, and a cutoff of 420 eV. The dipoles' long-range part has VASP's Born charges in PBEsol, and the electronic permittivity in r²SCAN from our DFT code. It's multiplied by 1.06 in HSE06 and 0.88 in PBEsol, as fitted to their distant force constants.", "Its third- and fourth-order constants were fitted to the forces in small, randomly shaken supercells, in r²SCAN and in PBEsol. HSE06 has no fit of its own. It takes r²SCAN's, with the third order multiplied by 1.03, the ratio of the two methods' cubic forces in one shaken supercell.", "The conductivity is the lattice's alone, with three-phonon, four-phonon and natural isotope scattering, and is a mean over directions unless one is named. Relaxation times were summed over a mesh of 343 wavevectors, except in the three lowest branches, which our own script summed over 6,000 distinct ones that crowd towards Γ. There the three- and four-phonon rates are interpolated, with the three-phonon ones near Γ calculated on meshes two and four times as fine. For longer waves than were calculated, both are taken to fall as the square of the frequency. What the full solution of the Boltzmann equation adds to the relaxation times' result was taken from a mesh of 125 wavevectors, and the tunnelling between branches was added."], "known_error": "This method missed our pass mark against measurements at 300 K. For 11 impurities that give few free carriers, r²SCAN's added thermal resistivity is typically off by a factor of 1.6, either way, where the mark was 1.5. The worst three are off by 2.5 to 3, and the conductivity itself typically by 22%. Of 21 pairs of their samples that differ clearly, 15 are in the right order. A twelfth impurity gave no result. No oxide or interstitial is in that check. It's much worse for dopants that give free carriers. For five in Si, 3C-SiC and GaN, the measured added resistivity is typically four times r²SCAN's, and can be far more, probably because the carriers' own scattering is left out. So these values aren't those of a crystal with that many free carriers. The change in the force constants is cut off beyond the nearest atoms, in every method alike. Against r²SCAN's own forces for a frozen sound wave, on ten dopants, that put the bonds' part of the scattering off by about 10% in the middle of the acoustic band, and by a typical factor of 1.5 (2.7 at worst) at the lowest frequencies tested, either way. Against published calculations of 12 defects, r²SCAN's added resistivity is within 40% for nine. For three shallow dopants it's about two to four times smaller than theirs, which we haven't explained."}, "results": {"r²SCAN": {"mean_conductivity_at_300_K_without_free_carriers_W_per_m_K": {"pure": 12.9, "1e17 per cm³": 12.8, "1e18 per cm³": 12.6, "1e19 per cm³": 10.9, "1e20 per cm³": 6.57, "1e21 per cm³": 2.87}, "defects_per_cm3_that_lower_it_by": {"a tenth": 5.3e+18, "half": 1.1e+20}, "with_1e20_defects_per_cm3": {"fall_at_300_K_percent": 49, "added_thermal_resistivity_at_300_K_m_K_per_kW": 75, "conductivity_at_300_K_with_part_of_the_scattering_W_per_m_K": {"the change of the bonds alone, as if the guest had no mass": 6.53}, "other_conductivities_W_per_m_K": {"at 200 K": {"pure": 22.4, "with_defects": 8.65}, "at 400 K": {"pure": 9.29, "with_defects": 5.48}, "at 600 K": {"pure": 6.12, "with_defects": 4.23}, "with boundaries that limit free paths to 20 nm, at 300 K": {"pure": 3.85, "with_defects": 2.85}, "with boundaries that limit free paths to 100 nm, at 300 K": {"pure": 6.41, "with_defects": 3.77}, "with boundaries that limit free paths to 1000 nm, at 300 K": {"pure": 10.1, "with_defects": 4.95}}, "below_which_half_of_the_heat_is_carried_by_relaxation_times_at_300_K": {"frequency_THz": {"pure": 1.6}, "free_path_nm": {"pure": 140}}, "mean_scattering_rates_of_phonons_at_300_K_per_ns": {"0.5 THz": {"by_the_defects": 0.78, "by_their_bonds_alone": 0.72, "in_the_pure_crystal": 4.0}, "1 THz": {"by_the_defects": 47, "by_their_bonds_alone": 27, "in_the_pure_crystal": 14}, "1.5 THz": {"by_the_defects": 210, "by_their_bonds_alone": 310, "in_the_pure_crystal": 30}, "2 THz": {"by_the_defects": 92, "by_their_bonds_alone": 120, "in_the_pure_crystal": 52}, "3 THz": {"by_the_defects": 160, "by_their_bonds_alone": 170, "in_the_pure_crystal": 110}, "4 THz": {"by_the_defects": 150, "by_their_bonds_alone": 150, "in_the_pure_crystal": 190}}}, "lowest_resonance": {"frequency_THz": 1.3}, "the_guest's_neighbours": [{"to": "3 O", "distance_Å": 1.97, "stretching_constant_eV_per_Å2": 4.9}, {"to": "3 O", "distance_Å": 2.24, "stretching_constant_eV_per_Å2": -1.2}, {"to": "1 In", "distance_Å": 2.66, "stretching_constant_eV_per_Å2": 6.7}, {"to": "3 In", "distance_Å": 2.72, "stretching_constant_eV_per_Å2": 6.3}], "principal_stiffnesses_against_moving_that_atom_alone_eV_per_Å2": {"Fe": [12.9, 12.9, 14.4]}}, "HSE06": {"mean_conductivity_at_300_K_without_free_carriers_W_per_m_K": {"pure": 12.3, "1e17 per cm³": 12.3, "1e18 per cm³": 12.1, "1e19 per cm³": 10.6, "1e20 per cm³": 6.65, "1e21 per cm³": 3.06}, "defects_per_cm3_that_lower_it_by": {"a tenth": 6.6e+18, "half": 1.3e+20}, "with_1e20_defects_per_cm3": {"fall_at_300_K_percent": 46, "added_thermal_resistivity_at_300_K_m_K_per_kW": 69, "conductivity_at_300_K_with_part_of_the_scattering_W_per_m_K": {"the change of the bonds alone, as if the guest had no mass": 6.69}, "other_conductivities_W_per_m_K": {"at 200 K": {"pure": 21.1, "with_defects": 8.87}, "at 400 K": {"pure": 8.93, "with_defects": 5.53}, "at 600 K": {"pure": 5.99, "with_defects": 4.28}, "with boundaries that limit free paths to 20 nm, at 300 K": {"pure": 3.85, "with_defects": 2.85}, "with boundaries that limit free paths to 100 nm, at 300 K": {"pure": 6.29, "with_defects": 3.76}, "with boundaries that limit free paths to 1000 nm, at 300 K": {"pure": 9.77, "with_defects": 5.02}}, "below_which_half_of_the_heat_is_carried_by_relaxation_times_at_300_K": {"frequency_THz": {"pure": 1.6}, "free_path_nm": {"pure": 130}}, "mean_scattering_rates_of_phonons_at_300_K_per_ns": {"0.5 THz": {"by_the_defects": 0.52, "by_their_bonds_alone": 0.49, "in_the_pure_crystal": 4.2}, "1 THz": {"by_the_defects": 23, "by_their_bonds_alone": 16, "in_the_pure_crystal": 14}, "1.5 THz": {"by_the_defects": 300, "by_their_bonds_alone": 270, "in_the_pure_crystal": 32}, "2 THz": {"by_the_defects": 100, "by_their_bonds_alone": 140, "in_the_pure_crystal": 55}, "3 THz": {"by_the_defects": 180, "by_their_bonds_alone": 190, "in_the_pure_crystal": 120}, "4 THz": {"by_the_defects": 160, "by_their_bonds_alone": 160, "in_the_pure_crystal": 210}}}, "lowest_resonance": {"frequency_THz": 1.4}, "the_guest's_neighbours": [{"to": "3 O", "distance_Å": 1.97, "stretching_constant_eV_per_Å2": 4.2}, {"to": "3 O", "distance_Å": 2.24, "stretching_constant_eV_per_Å2": -1.8}, {"to": "1 In", "distance_Å": 2.66, "stretching_constant_eV_per_Å2": 7.0}], "principal_stiffnesses_against_moving_that_atom_alone_eV_per_Å2": {"Fe": [13.4, 13.4, 15.3]}}, "PBEsol": {"mean_conductivity_at_300_K_without_free_carriers_W_per_m_K": {"pure": 12.2, "1e17 per cm³": 12.1, "1e18 per cm³": 11.7, "1e19 per cm³": 9.88, "1e20 per cm³": 5.66, "1e21 per cm³": 2.25}, "defects_per_cm3_that_lower_it_by": {"a tenth": 3.6e+18, "half": 8e+19}, "with_1e20_defects_per_cm3": {"fall_at_300_K_percent": 54, "added_thermal_resistivity_at_300_K_m_K_per_kW": 95, "conductivity_at_300_K_with_part_of_the_scattering_W_per_m_K": {"the change of the bonds alone, as if the guest had no mass": 5.44}, "other_conductivities_W_per_m_K": {"at 200 K": {"pure": 21.1, "with_defects": 7.12}, "at 400 K": {"pure": 8.81, "with_defects": 4.82}, "at 600 K": {"pure": 5.85, "with_defects": 3.81}, "with boundaries that limit free paths to 20 nm, at 300 K": {"pure": 3.67, "with_defects": 2.73}, "with boundaries that limit free paths to 100 nm, at 300 K": {"pure": 6.1, "with_defects": 3.59}, "with boundaries that limit free paths to 1000 nm, at 300 K": {"pure": 9.62, "with_defects": 4.45}}, "below_which_half_of_the_heat_is_carried_by_relaxation_times_at_300_K": {"frequency_THz": {"pure": 1.5}, "free_path_nm": {"pure": 130}}, "mean_scattering_rates_of_phonons_at_300_K_per_ns": {"0.5 THz": {"by_the_defects": 3.7, "by_their_bonds_alone": 3.2, "in_the_pure_crystal": 4.2}, "1 THz": {"by_the_defects": 610, "by_their_bonds_alone": 340, "in_the_pure_crystal": 14}, "1.5 THz": {"by_the_defects": 70, "by_their_bonds_alone": 150, "in_the_pure_crystal": 31}, "2 THz": {"by_the_defects": 99, "by_their_bonds_alone": 93, "in_the_pure_crystal": 56}, "3 THz": {"by_the_defects": 150, "by_their_bonds_alone": 160, "in_the_pure_crystal": 120}, "4 THz": {"by_the_defects": 150, "by_their_bonds_alone": 140, "in_the_pure_crystal": 190}}}, "lowest_resonance": {"frequency_THz": 0.97}, "the_guest's_neighbours": [{"to": "3 O", "distance_Å": 1.94, "stretching_constant_eV_per_Å2": 5.4}, {"to": "3 O", "distance_Å": 2.35, "stretching_constant_eV_per_Å2": -1.8}, {"to": "1 In", "distance_Å": 2.63, "stretching_constant_eV_per_Å2": 6.4}], "principal_stiffnesses_against_moving_that_atom_alone_eV_per_Å2": {"Fe": [12.4, 12.4, 13.5]}}}, "agreement": "At 300 K, 1e20 of these defects per cm³ lower the mean conductivity by 49% in r²SCAN, 46% in HSE06 and 54% in PBEsol. So the methods roughly agree on the added resistivity, whose largest value is 1.37 times the smallest. The lowest resonance is at 1.3 THz in r²SCAN, 1.4 THz in HSE06 and 0.97 THz in PBEsol.", "structure": {"host": {"cell_in_Å": {"r²SCAN": {"a": 10.176}, "HSE06": {"a": 10.151}, "PBEsol": {"a": 10.17}}, "sites_in_r²SCAN": [["In", "8a", 0.0, 0.0, 0.0], ["In", "24d", 0.2838, 0.0, 0.25], ["O", "48e", 0.0954, 0.1402, 0.6321]], "starting_structure": "a measured one from the Crystallography Open Database"}, "the_guest's_place_in_r²SCAN_as_fractions_of_the_cell": [0.616, 0.617, 0.617], "nearby_atoms_in_r²SCAN_in_Å_from_the_guest_with_x_along_a_and_y_in_the_plane_of_a_and_b": [["Fe", 0.0, 0.0, 0.0], ["O", -1.96, 0.13, 0.12], ["O", 0.12, -1.96, 0.13], ["O", 0.13, 0.12, -1.96], ["O", -0.17, 2.23, 0.15], ["O", 0.16, -0.17, 2.23], ["O", 2.23, 0.15, -0.17], ["In", -1.53, -1.54, -1.54], ["In", -1.3, 1.5, 1.85], ["In", 1.85, -1.3, 1.5], ["In", 1.5, 1.85, -1.3]]}, "notes": {"on all the methods": ["These values are for this defect alone, spread at random, with no clusters or precipitates. The higher concentrations may be far more than the crystal can dissolve.", "A charged defect comes with free carriers or with other defects that balance its charge, and their own scattering is left out, as is any heat that carriers conduct. For a shallow dopant, the free carriers can scatter more than the dopant does.", "The charge's pull on the ions is included only within the supercell. In 16 tests in r²SCAN, carrying it on to 11 Å by Coulomb's law typically raised the added resistivity by about 10% (from −4 to +21%), so it's probably a little low here, unless other charges screen that pull. The rates at the lowest frequencies typically rose by half, and at most nearly threefold, while some others fell. In 56 more tests it moved the lowest resonance by over 10% in about a tenth, and at most by a factor of two.", "Scattering by the defect's spin, or by its hopping between equivalent distortions, is left out.", "Spin–orbit coupling is left out.", "In r²SCAN, the added resistivity at 1e20 per cm³ changes by 4% without the finest mesh of wavevectors, by relaxation times.", "The pure crystal's own force constants and scattering rates were calculated once beforehand, in 3,267 core-hours, which the runs below leave out.", "VASP prints its BRMIX warning once in a charged cell's first, rough run, since that starts from neutral atoms' density. That one is harmless."], "on PBEsol": ["The guest is held so loosely that it would move by 0.18 Å (root mean square) along its softest direction at 300 K, against 0.08 Å in the pure crystal. Harmonic force constants describe that poorly, so these values are rough."]}, "run_times": ["r²SCAN relaxation in VASP, 4 runs (81 to 161 atoms): 749 to 4,903 s each on 32 vCPUs (AMD EPYC, Intel Xeon).", "r²SCAN force constants in VASP, 9 runs (81 to 161 atoms): 1,455 to 7,402 s each on 32 vCPUs (AMD EPYC, Intel Xeon).", "the change in the force constants, and the supercell's stability, 4 runs: 2 to 3 s each on 4 vCPUs (AMD EPYC).", "the T-matrix, and the Boltzmann equation in phono3py, 3 runs: 299 to 325 s each on 16 vCPUs (AMD EPYC).", "the scattering's phase shifts, for any resonances, 3 runs: 91 to 94 s each on 16 vCPUs (AMD EPYC, Intel Xeon).", "HSE06 relaxation in VASP, 2 runs (81 atoms): 1,438 to 2,200 s each on 32 vCPUs (AMD EPYC).", "HSE06 single point, with the orbitals' phases, in VASP (81 atoms): 918 s on 32 vCPUs (Intel Xeon).", "HSE06 force constants in VASP, 6 runs (81 atoms): 3,009 to 4,792 s each on 32 vCPUs (AMD EPYC, Intel Xeon).", "PBEsol relaxation in VASP (81 atoms): 735 s on 16 vCPUs (AMD EPYC).", "PBEsol force constants in VASP, 2 runs (81 atoms): 2,744 to 3,061 s each on 16 vCPUs (AMD EPYC, Intel Xeon)."]}